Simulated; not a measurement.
{"formula": "Ba6Sc2Al4O15", "space_group": "P2/c", "property": "band gap under pressure", "method": {"name": "r²SCAN, from cells of slightly less and more volume with the shape and atoms relaxed, at 0 K", "program": "dft", "known_error": "In our tests of r²SCAN on nine mostly stiff crystals without moments, the gap's dE/d ln V was on average 1.0 eV from the measured one and its dE/dP 7 meV per GPa, though a soft crystal's error per GPa can be many times that."}, "notes": ["The remaining notes are on the crystal's structure and ground state.", "The gap in r²SCAN is typically 20 to 30% too narrow, by our tests."], "values": {"gap_slope_with_pressure_meV_per_GPa": 15.7, "gap_slope_with_log_volume_eV": -1.65, "least_direct_gap_slope_with_log_volume_eV": -1.85, "hydrostatic_bulk_modulus_GPa": 105}, "structure": {"cell": {"a": 7.756, "b": 5.769, "c": 18.067, "beta": 92.02}, "sites": [["Ba", "2e", 0, 0.2347, 0.25], ["Ba", "2f", 0.5, 0.1926, 0.25], ["Ba", "4g", 0.0276, 0.2475, 0.5884], ["Ba", "4g", 0.4987, 0.2533, 0.5806], ["Sc", "4g", 0.2515, 0.2496, 0.4114], ["Al", "4g", 0.2226, 0.2581, 0.7715], ["Al", "4g", 0.2492, 0.2485, 0.0535], ["O", "2e", 0, 0.7205, 0.25], ["O", "4g", 0.0563, 0.2597, 0.1037], ["O", "4g", 0.2366, 0.0038, 0.4965], ["O", "4g", 0.238, 0.4933, 0.9923], ["O", "4g", 0.2444, 0.023, 0.8347], ["O", "4g", 0.2658, 0.4843, 0.3213], ["O", "4g", 0.3174, 0.1839, 0.6902], ["O", "4g", 0.4674, 0.251, 0.0889]], "relaxed_in": "r²SCAN", "starting_structure": "a guess, made by putting other elements into another crystal's structure, and relaxing or resizing it with learned potentials"}, "ground_state": {"method": "r²SCAN", "program": "dft", "energy_above_hull_meV_per_atom": 0, "band_gap_eV": 4.37, "magnetic_order": "none"}, "notes_on_the_results": {"notes": ["With 2% less and more volume (steps of 0.02 in ln V), and the shape and atoms relaxed, the pressure changes by +2.24 and −1.96 GPa, which is a bulk modulus of 105 GPa. Each 1% of volume changes a by 0.48%, b by 0.26% and c by 0.26%, and the angles too.", "The r²SCAN gap changes by +36 meV when squeezed and by −30 meV when stretched, so dE/d ln V is −1.65 eV and dE/dP is 15.7 meV per GPa.", "The least direct gap changes by +40 meV when squeezed and by −34 meV when stretched, so its dE/d ln V is −1.85 eV and its dE/dP is 17.6 meV per GPa."]}, "run_times": {"this_property": ["r²SCAN relaxation in a fixed cell, 9 runs (54 atoms, 48 k-points): from 36 s to 2.4 min (both of those: 5 steps) on 16 vCPUs, summing to 13 min.", "r²SCAN single point with band energies, 3 runs (54 atoms, 12 k-points, bands at 32 k-points): 17 to 51 s each on 16 vCPUs, summing to 1.7 min.", "Together these used 3.9 vCPU-hours."]}}